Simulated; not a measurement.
{"formula": "Sb2Se3", "space_group": "Fdd2", "property": "Seebeck coefficient against doping and temperature", "of": {"carriers": "holes"}, "method": {"name": "Boltzmann equation at a constant relaxation time, on HSE06's bands with spin–orbit coupling, as our own script fitted them to its levels and r²SCAN's", "program": "The DFT code and BoltzTraP2 26.3.1", "known_error": "In our tests on 16 doped crystals with gaps under 1 eV in r²SCAN, it missed 66 measured coefficients by 20 μV/K in the median, and nine in ten by under 70."}, "notes": ["BoltzTraP2 interpolated the bands from 561 k-points that symmetry leaves distinct, and misses further points near the edges by about 5 meV.", "The undoped values hang on the gap, and the coefficient above all on the assumption that electrons and holes have the same relaxation time. At 300 K they hold only for a perfect crystal, since a real one's defects can outnumber so few carriers.", "Each mass is that of one parabolic band with as many holes and the same conductivity or Seebeck coefficient. Those are of the holes alone, and count the undoped crystal's own among them.", "The values without an axis are for grains of all orientations side by side.", "While one sign of carrier conducts, the coefficient depends on how the relaxation time changes with energy, and not on its length. The second set of values has scattering in proportion to the density of states, which in doped crystals missed measurements by more, nearly always falling short, and sometimes had the wrong sign.", "Doping only moves the Fermi level in the static crystal's bands, which is crude at 10²¹ per cm³. Phonon drag and polarons are left out, and whether the crystal can be so doped or so heated isn't calculated.", "The remaining notes are on the crystal's structure and ground state.", "The ground state's two gaps alone don't show whether spin–orbit coupling has inverted the bands.", "With spin–orbit coupling a gap in r²SCAN+rVV10 is usually too narrow, unless the bands are inverted, so it needn't be nearer the real one than the gap without."], "caution": "The crystal's structure or ground state is in some doubt; see the notes after the results.", "structure": {"cell": {"a": 12.58, "b": 13.102, "c": 6.902}, "sites": [["Sb", "16b", 0.1213, 0.1967, 0], ["Se", "8a", 0, 0, 0.0743], ["Se", "16b", 0.0502, 0.1352, 0.6148]], "relaxed_in": "r²SCAN+rVV10", "starting_structure": "a calculated one from the Alexandria database"}, "values": {"net_doping_per_cm3": [1e+18, 1e+19, 1e+20, 1e+21], "seebeck_coefficient_microvolt_per_K": {"300 K": [379, 199, 96, 48], "600 K": [361, 344, 195, 87], "900 K": [6, 284, 260, 114]}, "seebeck_coefficient_with_scattering_by_density_of_states_microvolt_per_K": {"300 K": [289, 118, -7, 14], "600 K": [139, 213, 58, 18], "900 K": [-124, 72, 115, 26]}, "seebeck_coefficient_by_axis_microvolt_per_K": {"a": {"300 K": [391, 213, 125, 54], "600 K": [349, 380, 226, 98], "900 K": [-74, 263, 286, 127]}, "b": {"300 K": [376, 196, 88, 48], "600 K": [356, 336, 188, 86], "900 K": [11, 281, 254, 111]}, "c": {"300 K": [387, 208, 113, 41], "600 K": [429, 358, 203, 78], "900 K": [145, 347, 263, 110]}}, "conductivity_over_relaxation_time_1e18_per_ohm_m_s": {"300 K": [0.16, 1.5, 10, 65], "600 K": [0.14, 1.0, 8.6, 59], "900 K": [0.76, 1.1, 7.2, 52]}, "conductivity_over_relaxation_time_by_axis_1e18_per_ohm_m_s": {"a": {"300 K": [0.05, 0.48, 4.1, 35], "600 K": [0.058, 0.42, 3.9, 33], "900 K": [0.41, 0.51, 3.5, 30]}, "b": {"300 K": [0.38, 3.6, 24, 140], "600 K": [0.34, 2.4, 20, 130], "900 K": [1.7, 2.4, 16, 110]}, "c": {"300 K": [0.038, 0.37, 2.9, 19], "600 K": [0.037, 0.28, 2.5, 17], "900 K": [0.17, 0.28, 2.1, 15]}}, "undoped_seebeck_coefficient_microvolt_per_K": {"300 K": -61, "600 K": -35, "900 K": -41}, "undoped_seebeck_coefficient_with_scattering_by_density_of_states_microvolt_per_K": {"300 K": -312, "600 K": -194, "900 K": -143}, "undoped_seebeck_coefficient_by_axis_microvolt_per_K": {"a": {"300 K": -159, "600 K": -110, "900 K": -123}, "b": {"300 K": -58, "600 K": -33, "900 K": -34}, "c": {"300 K": 76, "600 K": 105, "900 K": 100}}, "undoped_conductivity_over_relaxation_time_1e18_per_ohm_m_s": {"300 K": 0.00075, "600 K": 0.1, "900 K": 0.77}, "undoped_conductivity_over_relaxation_time_by_axis_1e18_per_ohm_m_s": {"a": {"300 K": 0.00027, "600 K": 0.046, "900 K": 0.43}, "b": {"300 K": 0.0018, "600 K": 0.24, "900 K": 1.7}, "c": {"300 K": 0.00016, "600 K": 0.022, "900 K": 0.16}}, "undoped_carriers_of_each_sign_per_cm3": {"300 K": 2100000000000000.0, "600 K": 4.1e+17, "900 K": 4.1e+18}, "fermi_level_below_the_valence_band_top_eV": {"300 K": [-0.04, 0.03, 0.14, 0.32], "600 K": [-0.16, -0.05, 0.09, 0.3], "900 K": [-0.22, -0.15, 0.03, 0.27]}, "conductivity_mass_in_electron_masses": {"300 K": [0.18, 0.19, 0.28, 0.44], "600 K": [0.26, 0.27, 0.33, 0.48], "900 K": [0.36, 0.36, 0.39, 0.54]}, "seebeck_mass_in_electron_masses": {"300 K": [0.41, 0.44, 0.74, 1.6], "600 K": [0.71, 0.74, 0.99, 1.5], "900 K": [1.0, 1.0, 1.2, 1.4]}, "highest_power_factor_over_relaxation_time_1e10_W_per_m_K2_s": {"300 K": 19, "600 K": 51, "900 K": 74}, "doping_at_that_power_factor_per_cm3": {"300 K": 5e+20, "600 K": 6e+20, "900 K": 6e+20}, "seebeck_coefficient_at_that_power_factor_microvolt_per_K": {"300 K": 73, "600 K": 117, "900 K": 151}, "with_a_coefficient_of_at_least_100_microvolt_per_K": {"highest_power_factor_over_relaxation_time_1e10_W_per_m_K2_s": {"300 K": 8.5}, "doping_at_that_power_factor_per_cm3": {"300 K": 8e+19}, "seebeck_coefficient_at_that_power_factor_microvolt_per_K": {"300 K": 100}}, "gap_of_these_bands_eV": 0.39}, "ground_state": {"method": "r²SCAN+rVV10", "program": "dft", "energy_above_hull_meV_per_atom": 107, "magnetic_order": "none"}, "notes_on_the_results": {"notes": ["The bands are r²SCAN's, corrected by a fit to HSE06's own levels at 38 k-points. Near the edges the fit misses a point that is left out of it by about 3 meV, on average.", "The bands have a gap of 0.39 eV, against a gap of 0.19 eV in r²SCAN with spin–orbit coupling.", "Within 0.3 eV of their top, the valence bands have maxima at a point near k = (0, 0.86, 0) (2 valleys, in one spin–orbit branch), at a point near k = (0, 0.86, 0) (2 valleys, in one spin–orbit branch, 0.03 eV lower), at a point near k = (0.14, 0, 0.44) (2 valleys, in one spin–orbit branch, 0.17 eV lower) and at a point near k = (0, 0, 0.47) (2 valleys, in one spin–orbit branch, 0.17 eV lower). Here k is in the reciprocal axes of the conventional cell. Valleys with a barrier of under 15 meV between them count as one. Where the coupling parts the spins, a valley that is named for a point may lie beside it.", "The undoped crystal's own electrons and holes change the coefficient by 10 μV/K or more up to 10¹⁸ per cm³ at 600 K and up to 10¹⁹ at 900 K, and the second set's often at heavier doping and lower temperature too. Those values hang on the gap, and on giving electrons and holes the same relaxation time.", "The highest power factor is sought among the dopings of 10¹⁷ to 10²¹ per cm³ that give the coefficient the carriers' own sign, and leave the Fermi level within 0.5 eV of the gap. At 300 K its coefficient is under 100 μV/K in size, so the carriers' own conduction of heat would leave a poor thermoelectric.", "The remaining notes are on the crystal's structure and ground state.", "The crystal lies 107 meV per atom above another structure of this formula, a measured one (COD 1537807) in space group Pnma, whose strongest bonds, judged by their lengths, form chains.", "In r²SCAN+rVV10, a gap as narrow as this crystal's is often half the real one, or less."]}, "run_times": {"this_property": ["r²SCAN single point, 2 runs (10 atoms): 10 s (32 k-points) and 27 s (160 k-points) on 4 vCPUs (AMD EPYC).", "r²SCAN single point with band energies, 2 runs (10 atoms, 96 k-points): 14 s (bands at 67 k-points) and 24 s (bands at 96 k-points) on 16 vCPUs (AMD EPYC).", "r²SCAN single point with band energies, 3 runs (10 atoms, 96 k-points): from 28 s (bands at 29 k-points) to 34 s (bands at 51 k-points) on 4 vCPUs (AMD EPYC), summing to 91 s.", "r²SCAN+SOC single point with band energies, 11 runs (10 atoms, 96 k-points): from 13 s (bands at 13 k-points) to 87 s (bands at 83 k-points) on 16 vCPUs, summing to 7.1 min.", "Gaussian-process model of a hybrid's correction to the bands, 3 runs: 4 s each on 4 vCPUs (AMD EPYC), summing to 12 s.", "HSE06+SOC single point with band energies, 4 runs (10 atoms, 3×3×3 k-mesh, light settings): from 2.3 min (bands at 6 k-points) to 4.5 min (bands at 9 k-points) on 32 vCPUs (Intel Xeon), summing to 14 min.", "BoltzTraP2, band interpolation and Boltzmann transport (10 atoms, 12 bands, 561 irreducible k-points): 23 s on 4 vCPUs (AMD EPYC).", "BoltzTraP2, band interpolation and search for valleys (10 atoms, 12 bands, 561 irreducible k-points): 20 s on 4 vCPUs (AMD EPYC).", "Together these used 9.5 vCPU-hours."]}}